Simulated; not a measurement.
{"series": "The ions of M(C2H4)(CO)2, in the gas", "what_changes": "the central atom, M", "about": "These values are gathered from the members' own records, and the series may have further members that aren't given here. A pair of members is compared in the methods that have both. The methods disagree on it if two put it in opposite orders, each by more than any stated margin, and it's otherwise too close to tell if one is within that margin. Signs are counted likewise. A percentage is null where the mean size is within the margin. Agreement between methods doesn't show that they're right.", "quantities": [{"quantity": "the vertical ionisation energy, in eV", "methods_and_checks": ["Single points in PySCF, in a triple-zeta basis with diffuse functions (quadruple zeta for CCSD(T)), on ωB97X-D3(BJ) structures, with a shared spin–orbit shift and, unless the value is vertical, zero-point energy. A member may never have been made. The check that follows covers only the members that are marked as within it. On 24 measured vertical ionisation energies of transition metals' compounds (d⁰ and d¹⁰ halides and oxides, metallocenes and two carbonyls), ωB97M-V is off by a mean of 0.22 eV (2.3%), which passes the limit of 5% that was set beforehand, as do its trends."], "members": [{"member": "Mo(C2H4)(CO)2", "ωB97M-V": 7.34, "PBE0-D3(BJ)": 7.44, "r²SCAN-D4": 7.46, "B2GP-PLYP-D3(BJ)": 7.61, "CCSD(T)": 7.51}, {"member": "Ru(C2H4)(CO)2", "ωB97M-V": 8.06, "PBE0-D3(BJ)": 8.21, "r²SCAN-D4": 8.3, "B2GP-PLYP-D3(BJ)": 8.53, "CCSD(T)": 8.33}, {"member": "Ni(C2H4)(CO)2", "note": "ωB97M-V is 0.51 eV from CCSD(T) for this value, so the main value is unsure. CCSD(T) is unsure, since its triples move it by 0.87 eV for this value. Its own record has more doubts.", "ωB97M-V": 7.89, "PBE0-D3(BJ)": 7.99, "r²SCAN-D4": 8.51, "B2GP-PLYP-D3(BJ)": 9.49, "CCSD(T)": 8.4}, {"member": "Pt(C2H4)(CO)2", "ωB97M-V": 9.13, "PBE0-D3(BJ)": 9.2, "r²SCAN-D4": 9.24, "B2GP-PLYP-D3(BJ)": 9.38, "CCSD(T)": 9.21}], "agreement": {"margin": 0.05, "all methods": {"on_each_member's_sign": {"agree": 4, "disagree": 0}, "on_each_pair's_order": {"agree": 4, "disagree": 2}}, "PBE0-D3(BJ) against ωB97M-V": {"on_each_member's_sign": {"agree": 4, "disagree": 0}, "on_each_pair's_order": {"agree": 6, "disagree": 0}, "mean_difference": 0.105, "mean_absolute_difference_as_percent_of_the_mean_size": 1.3, "mean_absolute_difference_in_changes_between_members_as_percent_of_their_mean_size": 4.3}, "r²SCAN-D4 against ωB97M-V": {"on_each_member's_sign": {"agree": 4, "disagree": 0}, "on_each_pair's_order": {"agree": 5, "disagree": 1}, "mean_difference": 0.272, "mean_absolute_difference_as_percent_of_the_mean_size": 3.4, "mean_absolute_difference_in_changes_between_members_as_percent_of_their_mean_size": 29.8}, "B2GP-PLYP-D3(BJ) against ωB97M-V": {"on_each_member's_sign": {"agree": 4, "disagree": 0}, "on_each_pair's_order": {"agree": 4, "disagree": 2}, "mean_difference": 0.647, "mean_absolute_difference_as_percent_of_the_mean_size": 8.0, "mean_absolute_difference_in_changes_between_members_as_percent_of_their_mean_size": 76.7}, "CCSD(T) against ωB97M-V": {"on_each_member's_sign": {"agree": 4, "disagree": 0}, "on_each_pair's_order": {"agree": 5, "disagree": 1}, "mean_difference": 0.258, "mean_absolute_difference_as_percent_of_the_mean_size": 3.2, "mean_absolute_difference_in_changes_between_members_as_percent_of_their_mean_size": 25.1}}}, {"quantity": "the adiabatic ionisation energy, in eV", "methods_and_checks": ["Single points in PySCF, in a triple-zeta basis with diffuse functions (quadruple zeta for CCSD(T)), on ωB97X-D3(BJ) structures, with a shared spin–orbit shift and, unless the value is vertical, zero-point energy. A member may never have been made. Each ion has the lowest form that any start reached. Other isomers weren't searched for, and may lie lower. The check that follows covers only the members that are marked as within it. On 23 measured adiabatic ionisation energies of transition metals' compounds (small oxides, carbonyls, Cp compounds and three monofluorides), ωB97M-V is off by a mean of 0.22 eV (2.9%), which passes the limit of 5% that was set beforehand, as do its trends."], "members": [{"member": "Mo(C2H4)(CO)2", "note": "The quartet of Mo(C2H4)(CO)2⁺ lies too close to its doublet to be sure of its spin.", "ωB97M-V": 6.99, "PBE0-D3(BJ)": 7.22, "r²SCAN-D4": 7.3, "B2GP-PLYP-D3(BJ)": 7.41, "CCSD(T)": 7.29}, {"member": "Ru(C2H4)(CO)2", "note": "ωB97M-V is 0.36 eV from CCSD(T) for this value, so the main value is unsure.", "ωB97M-V": 6.95, "PBE0-D3(BJ)": 7.21, "r²SCAN-D4": 7.39, "B2GP-PLYP-D3(BJ)": 7.54, "CCSD(T)": 7.32}, {"member": "Ni(C2H4)(CO)2", "note": "ωB97M-V is 0.65 eV from CCSD(T) for this value, so the main value is unsure. CCSD(T) is unsure, since its triples move it by 1.07 eV for this value. Its own record has more doubts.", "ωB97M-V": 7.36, "PBE0-D3(BJ)": 7.62, "r²SCAN-D4": 8.36, "B2GP-PLYP-D3(BJ)": 9.17, "CCSD(T)": 8.01}, {"member": "Pt(C2H4)(CO)2", "ωB97M-V": 8.3, "PBE0-D3(BJ)": 8.43, "r²SCAN-D4": 8.52, "B2GP-PLYP-D3(BJ)": 8.55, "CCSD(T)": 8.41}], "agreement": {"margin": 0.05, "all methods": {"on_each_member's_sign": {"agree": 4, "disagree": 0}, "on_each_pair's_order": {"agree": 4, "disagree": 1, "too_close_to_tell": 1}}, "PBE0-D3(BJ) against ωB97M-V": {"on_each_member's_sign": {"agree": 4, "disagree": 0}, "on_each_pair's_order": {"agree": 5, "disagree": 0, "too_close_to_tell": 1}, "mean_difference": 0.22, "mean_absolute_difference_as_percent_of_the_mean_size": 3.0, "mean_absolute_difference_in_changes_between_members_as_percent_of_their_mean_size": 9.5}, "r²SCAN-D4 against ωB97M-V": {"on_each_member's_sign": {"agree": 4, "disagree": 0}, "on_each_pair's_order": {"agree": 5, "disagree": 0, "too_close_to_tell": 1}, "mean_difference": 0.492, "mean_absolute_difference_as_percent_of_the_mean_size": 6.7, "mean_absolute_difference_in_changes_between_members_as_percent_of_their_mean_size": 55.9}, "B2GP-PLYP-D3(BJ) against ωB97M-V": {"on_each_member's_sign": {"agree": 4, "disagree": 0}, "on_each_pair's_order": {"agree": 4, "disagree": 1, "too_close_to_tell": 1}, "mean_difference": 0.767, "mean_absolute_difference_as_percent_of_the_mean_size": 10.4, "mean_absolute_difference_in_changes_between_members_as_percent_of_their_mean_size": 109.7}, "CCSD(T) against ωB97M-V": {"on_each_member's_sign": {"agree": 4, "disagree": 0}, "on_each_pair's_order": {"agree": 5, "disagree": 0, "too_close_to_tell": 1}, "mean_difference": 0.357, "mean_absolute_difference_as_percent_of_the_mean_size": 4.8, "mean_absolute_difference_in_changes_between_members_as_percent_of_their_mean_size": 38.2}}}, {"quantity": "the adiabatic electron affinity, in eV", "methods_and_checks": ["Single points in PySCF, in a triple-zeta basis with diffuse functions (quadruple zeta for CCSD(T)), on ωB97X-D3(BJ) structures, with a shared spin–orbit shift and, unless the value is vertical, zero-point energy. A member may never have been made. Each ion has the lowest form that any start reached. Other isomers weren't searched for, and may lie lower. The check that follows covers only the members that are marked as within it. On 36 measured adiabatic electron affinities of transition metals' compounds (mostly oxides and carbonyls, with only two halides), ωB97M-V is off by a mean of 0.20 eV (9.8%), which passes the limit of 12% that was set beforehand, as do its trends."], "members": [{"member": "Mo(C2H4)(CO)2", "ωB97M-V": 0.97, "PBE0-D3(BJ)": 1.06, "r²SCAN-D4": 1.16, "B2GP-PLYP-D3(BJ)": 1.08, "CCSD(T)": 1.11}, {"member": "Ru(C2H4)(CO)2", "ωB97M-V": 1.52, "PBE0-D3(BJ)": 1.56, "r²SCAN-D4": 1.59, "B2GP-PLYP-D3(BJ)": 1.51, "CCSD(T)": 1.52}, {"member": "Ni(C2H4)(CO)2", "ωB97M-V": 0.16, "PBE0-D3(BJ)": 0.41, "r²SCAN-D4": 0.56, "B2GP-PLYP-D3(BJ)": 0.12, "CCSD(T)": 0.24}, {"member": "Pt(C2H4)(CO)2", "ωB97M-V": 0.3, "PBE0-D3(BJ)": 0.51, "r²SCAN-D4": 0.63, "B2GP-PLYP-D3(BJ)": 0.39, "CCSD(T)": 0.37}], "agreement": {"margin": 0.05, "all methods": {"on_each_member's_sign": {"agree": 4, "disagree": 0}, "on_each_pair's_order": {"agree": 6, "disagree": 0}}, "PBE0-D3(BJ) against ωB97M-V": {"on_each_member's_sign": {"agree": 4, "disagree": 0}, "on_each_pair's_order": {"agree": 6, "disagree": 0}, "mean_difference": 0.148, "mean_absolute_difference_as_percent_of_the_mean_size": 20.0, "mean_absolute_difference_in_changes_between_members_as_percent_of_their_mean_size": 15.8}, "r²SCAN-D4 against ωB97M-V": {"on_each_member's_sign": {"agree": 4, "disagree": 0}, "on_each_pair's_order": {"agree": 6, "disagree": 0}, "mean_difference": 0.247, "mean_absolute_difference_as_percent_of_the_mean_size": 33.6, "mean_absolute_difference_in_changes_between_members_as_percent_of_their_mean_size": 23.8}, "B2GP-PLYP-D3(BJ) against ωB97M-V": {"on_each_member's_sign": {"agree": 4, "disagree": 0}, "on_each_pair's_order": {"agree": 6, "disagree": 0}, "mean_difference": 0.0375, "mean_absolute_difference_as_percent_of_the_mean_size": 8.5, "mean_absolute_difference_in_changes_between_members_as_percent_of_their_mean_size": 11.6}, "CCSD(T) against ωB97M-V": {"on_each_member's_sign": {"agree": 4, "disagree": 0}, "on_each_pair's_order": {"agree": 6, "disagree": 0}, "mean_difference": 0.0725, "mean_absolute_difference_as_percent_of_the_mean_size": 9.8, "mean_absolute_difference_in_changes_between_members_as_percent_of_their_mean_size": 9.1}}}, {"quantity": "the peak of the total cross section for ionisation by electrons, in Å²", "methods_and_checks": ["The binary-encounter-Bethe (BEB) model, on PySCF's Hartree–Fock orbitals with its threshold moved to DFT's ionisation energy, or on G₀W₀'s levels from ωB97X-D3(BJ). Both have core potentials beyond Ne. On 1 measured peak cross section of a transition metal's compound, BEB on Hartree–Fock's levels is off by 0.30 Å² (2.0%), but that is too few to judge."], "members": [{"member": "Mo(C2H4)(CO)2", "BEB on Hartree–Fock's levels": 17.0, "BEB on G₀W₀'s levels": 19.5}, {"member": "Ru(C2H4)(CO)2", "BEB on Hartree–Fock's levels": 16.0, "BEB on G₀W₀'s levels": 18.6}, {"member": "Ni(C2H4)(CO)2", "BEB on Hartree–Fock's levels": 13.2, "BEB on G₀W₀'s levels": 15.7}, {"member": "Pt(C2H4)(CO)2", "BEB on Hartree–Fock's levels": 15.8, "BEB on G₀W₀'s levels": 18.6}], "agreement": {"BEB on G₀W₀'s levels against BEB on Hartree–Fock's levels": {"on_each_member's_sign": {"agree": 4, "disagree": 0}, "on_each_pair's_order": {"agree": 5, "disagree": 0, "too_close_to_tell": 1}, "mean_difference": 2.6, "mean_absolute_difference_as_percent_of_the_mean_size": 16.8, "mean_absolute_difference_in_changes_between_members_as_percent_of_their_mean_size": 8.6}}}, {"quantity": "the mean static electronic polarisability, in Å³", "methods_and_checks": ["ωB97M-V without its VV10 term, in PySCF, with all electrons in x2c-TZVPPall and diffuse functions. The polarisability is the electronic part alone, from the dipole in small static fields. The check that follows covers only the members that are marked as within it. On 16 measured polarisabilities (of hydrides, halides, three metallocenes and OsO4), ωB97M-V is off by a mean of 0.31 Å³ (3.6%), which passes the limit of 6% that was set beforehand, as do its trends."], "members": [{"member": "Mo(C2H4)(CO)2", "ωB97M-V": 14.8}, {"member": "Ru(C2H4)(CO)2", "ωB97M-V": 13.9}, {"member": "Ni(C2H4)(CO)2", "ωB97M-V": 12.2}, {"member": "Pt(C2H4)(CO)2", "ωB97M-V": 13.3}]}]}